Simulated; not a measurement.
{"formula": "AgGaO2", "space_group": "R-3m", "property": "point defect", "of": {"defect": "Ga vacancy"}, "method": {"name": "HSE06 supercell at one k-point, with the atoms relaxed from where r²SCAN left them after a search in PBEsol, and corrected for its size, with r²SCAN's changes of energy in a larger supercell of 140 atoms", "program": "VASP 6.6.1, with our DFT code for the band gap and the permittivities, and pydefect 0.10.1 for the correction", "known_error": "This sort of defect wasn't checked systematically, but donors' levels deeper than 0.1 eV were 0.3 eV from measured ones on average, and anion vacancies' 0.5 eV; it binds localised holes less deeply than our study in r²SCAN, by up to 2 eV in the widest gaps; those tests had no larger supercell and no relaxation in the hybrid."}, "notes": ["Charges from +3 to −3 were calculated, in a supercell of 72 atoms whose images lie 9.7 Å apart. There, at one mean-value k-point, away from Γ, VASP relaxed 27 defect structures with PBEsol, and then, with r²SCAN, the best at each charge that the defect held. A relaxation stops, often at its first step in the second functional, once it is predicted to gain under 4 meV more in the first or 8 meV in the second, and that gain is counted. One that runs out of steps may have up to 50 meV left. The size correction (after Kumagai and Oba) uses a static permittivity of 8.3 to 11.8 by axis.", "At a charge of −1 or above, the vacancy's holes can bond the anions around it in many ways. So further starting structures brought those anions together, or moved one towards the empty site. The most promising new structures, if any, were also relaxed in r²SCAN, and count where it finds them clearly lower. A still lower one isn't ruled out.", "Only the nearest neighbours are listed, so longer bonds may be left out.", "The remaining notes are on the crystal's structure and ground state.", "r²SCAN puts Cu's and Ag's filled d levels too high, so such a compound's gap is typically 0.8 to 1.5 eV too narrow, and can close."], "caution": "Some of these results are doubtful; see the notes after them.", "structure": {"cell": {"a": 2.984, "c": 18.626}, "sites": [["Ag", "3a", 0, 0, 0], ["Ga", "3b", 0, 0, 0.5], ["O", "6c", 0, 0, 0.1128]], "relaxed_in": "r²SCAN", "starting_structure": "a calculated one from the Open Quantum Materials Database"}, "values": {"host_band_gap_eV": 2.02, "stable_charges": null, "transition_levels": [{"charges": "+1/-2", "above_valence_band_eV": null, "below_conduction_band_eV": null}, {"charges": "-2/-3", "above_valence_band_eV": 0.94, "below_conduction_band_eV": 1.08}], "capture_of_a_carrier": {"charge_before": -2, "captures": "electron", "zero_phonon_line_eV": 1.08, "relaxation_energy_eV": 0.68, "mean_phonon_energy_meV": 46, "huang_rhys_factor": 14.8, "classical_barrier_to_nonradiative_capture_eV": 0.06, "emission_peak_if_radiative_eV": null, "emission_width_at_300_K_eV": null}}, "ground_state": {"method": "r²SCAN", "program": "our DFT code", "energy_above_hull_meV_per_atom": 0, "magnetic_order": "none"}, "notes_on_the_results": {"notes": ["VASP then relaxed the perfect cell and six of the defect's structures in HSE06, on the same lattice. The perfect cell's atoms hardly moved. The valence-band top is the perfect cell's highest level, moved by r²SCAN's step from its k-point to the true top, and the gap of 2.0 eV is HSE06's by our DFT code.", "With r²SCAN, VASP also relaxed the states that are stable or nearly so in a larger supercell, of 140 atoms whose images lie 12.9 Å apart, and corrected them likewise. That changed their energies by +0.01 eV at +1, −0.10 eV at 0, +0.06 eV at −2 and +0.11 eV at −3. HSE06 wasn't run in that cell, and its energies at those charges are given the same changes.", "As the Fermi level rises through the gap, the defect's charge seems to go from +1 to −2, then −3. (+1/−2) isn't settled: at a charge of 0, a further hole may well be held like the one before it, but this method can't show by how much. The charge of +1 may not be stable at all, since the state at a charge of −1 may lie lower. (−2/−3) lies 0.94 eV above the valence-band top and 1.08 eV below the conduction-band bottom.", "Counting from the valence-band top, the study from r²SCAN's energies, in the same gap, has (+1/−2) unsettled at 0.30 eV; (−2/−3) at 1.04 eV. That study's energy at a charge of −2 isn't plain r²SCAN's, whose self-interaction tends to spread a carrier. The trapped hole's energy is taken from its orbital, as calculated in the same structure without that carrier. Not all of that study's levels are settled.", "At a charge of −3, its 6 nearest O (at first 1.99 Å away) move about 0.25 Å outwards. At a charge of −2, with one unpaired electron and 73% of the atoms' spin on one O, its 6 nearest O (at first 1.99 Å away) move about 0.2 Å outwards. At a charge of +1, one O atom nearby moves 1.9 Å, into the empty site, and then has 2 O at 1.44 Å.", "The defect's own relaxation in HSE06 gained 0.13 eV at +1, 0.14 eV at 0, 0.05 eV at −2 and 0.02 eV at −3. With self-interaction taken out, the study in r²SCAN traps a hole 1.04 eV from the valence-band top, at a charge of −2. Methods can differ by half an eV or more on such a carrier, even on one structure.", "At a charge of −2 the defect can capture an electron from the conduction-band bottom, which frees 1.08 eV. The atoms then move, by 2.0 amu^½ Å in mass-weighted distance, and give 0.68 eV to phonons, so the emission peaks at 0.40 eV. Of that relaxation, 0.18 eV is the correction for the cell's size, mostly for the ions' polarisation beyond it. The motion and its forces are only those within the cell. By the forces that set off that motion, the phonons' mean energy is 46 meV, and so the Huang–Rhys factor is 15. That makes the band 0.42 eV wide at half its height in the cold, and 0.50 eV at 300 K. The two states' parabolas cross 0.06 eV up, which is the classical barrier to capture without light. Any error in HSE06's gap passes into these energies. Stiff modes rule the phonons' mean energy, so the Huang–Rhys factor is a lower bound. By these energies so much of what the capture frees goes to phonons that it would hardly give light, so its peak and width are only for information. In our one test, HSE06 put the emission of C in GaN 0.6 eV too low.", "These further numbers aren't settled. A state at a charge of −1 isn't counted, since a carrier is held only weakly or loosely, and a distortion that wasn't calculated might trap it. Another state at a charge of −2 isn't counted, since a carrier has a wide orbital, which in so small a cell gains too much by exchange with itself. If they are counted, then by HSE06's own states, at +1, 0, −1, −2 and −3, (0/−1) lies 0.77 eV inside the valence band, (+1/−1) lies 0.44 eV above the valence-band top, (−1/−2) lies 0.58 eV above the valence-band top and (−2/−3) lies 1.01 eV above the valence-band top. The energy of so spread a hole depends on the cell. At its one k-point, the perfect crystal's highest filled level lies 0.13 eV below the valence-band top, and the hole gains up to 0.15 eV by exchange with itself.", "The study in r²SCAN has these doubts, which the hybrid hasn't tested. With the Fermi level at the valence-band top, Ag on Ga's site and a distant vacancy of Ag together cost 2.5 eV less, so there this vacancy may turn into such a pair."]}, "run_times": {"this_property": ["Our DFT code, r²SCAN single point (4 atoms, 256 k-points): 5 s on 4 vCPUs (AMD EPYC).", "Our DFT code, HSE06 single point with band energies (4 atoms, 432 k-points, bands at 1 k-point): 19 s on 16 vCPUs (AMD EPYC).", "Our DFT code, r²SCAN single point with band energies (4 atoms, 400 k-points, bands at 4 k-points): 6 s on 4 vCPUs (AMD EPYC).", "Our DFT code, r²SCAN DFPT Γ-point phonons, permittivity and Born charges with their ground state (4 atoms, 432 k-points, further k-points of its own for the field's response): 28 s on 4 vCPUs (AMD EPYC).", "pydefect, finite-size charge corrections, 46 runs: 2 to 5 s each on 4 vCPUs, summing to 1.9 min.", "Its runs, timed or not, include those on the perfect crystal, and the semilocal search for the defect's structures."]}}